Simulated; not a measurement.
{"formula": "CaMnB4", "space_group": "Pbam", "property": "magnetocrystalline anisotropy and orbital moments", "method": {"name": "r²SCAN with spin–orbit coupling, in the projected form, by second variation, summed by tetrahedra, without the spins' canting", "program": "dft", "known_error": "On 20 ferromagnetic metals in our tests, given their measured structures and orders, it had the measured easy direction for 16 and the anisotropy constant within a factor of two for 10, but another order can reverse its sign. r²SCAN has no unique form for spins that can tilt. On 60 random magnets with small cells, in the DFT code but with smearing, older PAW data and coarser k-meshes, the spin–orbit part in its multicollinear form, which we trust less, differed from the projected form's by a median of 21%, and had the other sign for 6."}, "notes": ["These values belong to the calculated collinear order, which may well not be the real one, and another order would have others.", "In the calculated order, spins are opposed in all of the Mn–Mn pairs at 2.50 Å and in none at 3.37 Å. The real crystal's pattern can be another.", "The anisotropy is for 0 K, and includes the dipolar energy. We haven't tested the orbital moments against measurements.", "An element's sites are numbered as they come in the structure.", "The remaining notes are on the crystal's structure and ground state.", "r²SCAN can give a metal moments that are too large, or that the real one lacks, and can choose the wrong order."], "structure": {"cell": {"a": 5.965, "b": 11.544, "c": 3.368}, "sites": [["Ca", "4g", 0.1243, 0.1515, 0], ["Mn", "4g", 0.1291, 0.4149, 0], ["B", "4h", 0.0257, 0.69, 0.5], ["B", "4h", 0.1128, 0.5463, 0.5], ["B", "4h", 0.1389, 0.9682, 0.5], ["B", "4h", 0.2194, 0.8164, 0.5]], "relaxed_in": "r²SCAN", "starting_structure": "a calculated one from the Alexandria database"}, "values": {"anisotropy_constant_MJ_per_m3": 0.0094, "anisotropy_energy_meV_per_magnetic_atom": 0.0034, "easy_axis": "a", "hard_axis": "c", "direction_is_clear_of_the_k_point_error": false, "orbital_moments_μB": {"spins along a": {"Mn": -0.003}, "spins along b": {"Mn": -0.003}}}, "ground_state": {"method": "r²SCAN", "program": "dft", "energy_above_hull_meV_per_atom": 10, "magnetic_order": "antiferromagnetic"}, "notes_on_the_results": {"notes": ["Spin–orbit coupling is added to the collinear state by second variation. In r²SCAN the spin moments within atomic spheres are Mn ±2.08, B1 ±0.03, B3 ±0.03, B4 ±0.04 μB.", "The easiest direction comes out as a. Spins along b cost 0.0034 meV per magnetic atom more, and along c, the hardest, 0.0757. The barrier between the first two is K = 0.0094 MJ/m³, to within about 0.0293 from the k-points and how they are summed. K is too near its error, so which direction is easier isn't settled.", "In meV per magnetic atom, the energy along b less that along a is made of −0.0029 from spin–orbit coupling in second variation with smearing, +0.0009 from removing the smearing and +0.0054 from the dipolar fields between the atoms (without a sample's shape). Half the change in each element's spin–orbit energy is Ca +0.0002, Mn −0.0033, B +0.0000. That splits what two elements cause together equally between them, and would add up to the first part if second order were exact.", "Orbital moments are means over a site's atoms, projected on orthogonalised (Löwdin) atomic orbitals, in second variation, and positive where parallel to the atom's spin.", "The dipolar part is summed over the spin density of the run without spin–orbit coupling. It leaves out each atom's field on itself, taking an atom to be all the points that lie nearest to it.", "In its projected form, r²SCAN sees the spin density only along the direction that is being tested, so a tilt of the spins away from that direction has no exchange field. Symmetry lets the spins cant when they lie along some of these directions. The projected form leaves out the energy of that canting, which can exceed the whole anisotropy, and reverse its sign.", "The finest k-mesh has 1,728 points. The directions' energies are summed on it by tetrahedra, which have no smearing but converge more slowly with the k-mesh. The density, the spin and orbital moments and the elements' shares have a Gaussian smearing of 0.1 eV. The PAW data and the cutoff, of 528 eV, are the defaults of the DFT code."]}, "run_times": {"this_property": ["r²SCAN single point (24 atoms, 216 k-points, spin-polarised): 2.2 min on 8 vCPUs (Intel Xeon).", "NumPy and SciPy, dipolar sum over the spin density: 26 s on 8 vCPUs (Intel Xeon).", "r²SCAN single point with force-theorem magnetic anisotropy, continued from the converged state (24 atoms, 216 k-points, 1,728-point k-mesh for the non-self-consistent bands, spin-polarised): 32 min on 8 vCPUs (Intel Xeon).", "Together these used 4.6 vCPU-hours."]}}